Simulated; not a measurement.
{"formula": "SrO", "space_group": "Fm-3m", "property": "point defect", "of": {"defect": "Na on Sr's site"}, "method": {"name": "HSE06 supercell at one k-point, with the atoms held where r²SCAN left them after a search in PBEsol, and corrected for its size", "program": "VASP 6.6.1, with our DFT code for the band gap and the permittivities, and pydefect 0.10.1 for the correction", "known_error": "Only two deep acceptors' levels were checked, which were 0.06 and 0.13 eV deeper than measured; it binds localised holes less deeply than our study in r²SCAN, by up to 2 eV in the widest gaps."}, "notes": ["Charges from +1 to −1 were calculated, in a supercell of 54 atoms whose images lie 10.9 Å apart. There, at one mean-value k-point, away from Γ, VASP relaxed eight defect structures with PBEsol, and then, with r²SCAN, the best at each charge that the defect held. A relaxation stops, often at its first step in the second functional, once it is predicted to gain under 4 meV more in the first or 8 meV in the second, and that gain is counted. One that runs out of steps may have up to 50 meV left. The size correction (after Kumagai and Oba) uses a static permittivity of 17.0.", "Only the nearest neighbours are listed, so longer bonds may be left out.", "The remaining notes are on the crystal's structure and ground state.", "The gap in r²SCAN is typically 20 to 30% too narrow, by our tests."], "caution": "Some of these results are doubtful; see the notes after them.", "structure": {"cell": {"a": 5.16}, "sites": [["Sr", "4a", 0, 0, 0], ["O", "4b", 0.5, 0.5, 0.5]], "relaxed_in": "r²SCAN", "starting_structure": "a measured one from the Crystallography Open Database"}, "values": {"host_band_gap_eV": 4.8, "stable_charges": [0, -1], "further_charges_may_be_stable": true, "transition_levels": [{"charges": "0/-1", "above_valence_band_eV": null, "below_conduction_band_eV": null}]}, "ground_state": {"method": "r²SCAN", "program": "our DFT code", "energy_above_hull_meV_per_atom": 0, "magnetic_order": "none"}, "notes_on_the_results": {"notes": ["VASP then ran HSE06 on two of the defect's structures and on the perfect cell, with the atoms held. Those are the states that were stable in r²SCAN or might become so, and the hybrid hasn't tested any other charge. The valence-band top is the perfect cell's highest level, moved by r²SCAN's step from its k-point to the true top, and the gap of 4.8 eV is HSE06's by our DFT code.", "As the Fermi level rises through the gap, the defect's charge goes from 0 to −1. (0/−1) isn't settled: at a charge of 0, the study in r²SCAN, with self-interaction taken out, traps its hole, and the hybrid binds it less than that study does, and by under 0.6 eV if at all, on a structure from that study. It isn't known whether the defect can turn positive.", "Counting from the valence-band top, the study from r²SCAN's energies, in the same gap, has (0/−1) at 0.82 eV. That study's energy at a charge of 0 isn't plain r²SCAN's, whose self-interaction tends to spread a carrier. The trapped hole's energy is taken from its orbital, as calculated in the same structure without that carrier.", "At a charge of −1, it has 6 O at 2.65 to 2.68 Å, where Sr had 6 O at 2.58 Å.", "With self-interaction taken out, the study in r²SCAN traps a hole 0.82 eV from the valence-band top, at a charge of 0. Methods can differ by half an eV or more on such a carrier, even on one structure.", "These further numbers aren't settled. A state at a charge of 0 isn't counted, since a carrier is bound less than in r²SCAN with its self-interaction taken out. If it is counted, then by HSE06's own states, at 0 and −1, (0/−1) lies 0.38 eV above the valence-band top.", "No starting structure put a second hole into the first one's distortion, so a state with two may lie lower than any here, which would deepen its level or add one.", "HSE06 often makes so wide a gap too narrow, by a few tenths of an eV or, in the widest, by over 2 eV, so levels may lie further from one edge or both than is given, and one just inside the true gap may be missed.", "The remaining notes are on the crystal's structure and ground state.", "Learned potentials relaxed some other structures of this formula and put them higher, and DFT didn't calculate them, so one may still be lower."]}, "run_times": {"this_property": ["Our DFT code, r²SCAN single point (2 atoms, 7×7×7 k-mesh): 2 s on 4 vCPUs (AMD EPYC).", "Our DFT code, HSE06 single point with band energies (2 atoms, 5×5×5 k-mesh, bands at 2 k-points): 4 s on 16 vCPUs (AMD EPYC).", "Our DFT code, r²SCAN single point with band energies (2 atoms, 8×8×8 k-mesh, bands at 4 k-points): 2 s on 4 vCPUs (AMD EPYC).", "Our DFT code, r²SCAN DFPT Γ-point phonons, permittivity and Born charges with their ground state (2 atoms, 7×7×7 k-mesh, 7×7×7 k-mesh for the density and further k-points of its own for the field's response): 7 s on 4 vCPUs (AMD EPYC).", "pydefect, finite-size charge corrections, 11 runs: 2 to 4 s each on 4 vCPUs, summing to 28 s.", "Its runs, timed or not, include those on the perfect crystal, and the semilocal search for the defect's structures."]}}